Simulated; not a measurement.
{"series": "Capture at the (0/-1) level of Fe_i in silicon, alone and with a neighbouring defect", "what_changes": "the neighbour", "about": "These values are gathered from the members' own records, and the series may have further members that aren't given here. A pair of members is compared in the methods that have both. The methods disagree on it if two put it in opposite orders, each by more than any stated margin, and it's otherwise too close to tell if one is within that margin. Signs are counted likewise. A percentage is null where the mean size is within the margin. Agreement between methods doesn't show that they're right.", "quantities": [{"quantity": "the level above the valence band, in eV", "methods_and_checks": ["DFT, in supercells of 120 to 224 sites, with the screened hybrid HSE06, r²SCAN with 1/ε∞ of exact exchange (DD-r²SCAN), the middle-range hybrid HISS and plain r²SCAN. Each has its own band edges and its own curves, along the line between the two charges' minima. A small v is a vacancy. HSE06's levels passed their lab check, missing 55 measured ones, mostly in Si, Ge and GaN, by 0.13 eV on average (10% of the gap), while HISS's and r²SCAN's failed it. HSE06's differences within a host missed by 0.14 eV, nearly their own mean size, its only three in oxides were about 0.4 eV too shallow, and no gate oxide or silicon nitride was checked."], "members": [{"member": "Zn_Si–Fe_i", "note": "Its own record has further notes.", "HSE06": 0.78, "DD-r²SCAN": 0.71, "HISS": 0.94, "r²SCAN": 0.49}, {"member": "Au_Si–Fe_i", "note": "Its own record has further notes.", "HSE06": 0.79, "DD-r²SCAN": 0.78, "r²SCAN": 0.61}], "agreement": {"margin": 0.03, "all methods": {"on_each_member's_sign": {"agree": 2, "disagree": 0}, "on_each_pair's_order": {"agree": 0, "disagree": 0, "too_close_to_tell": 1}}, "DD-r²SCAN against HSE06": {"on_each_member's_sign": {"agree": 2, "disagree": 0}, "on_each_pair's_order": {"agree": 0, "disagree": 0, "too_close_to_tell": 1}, "mean_difference": -0.04, "mean_absolute_difference_as_percent_of_the_mean_size": 5.1, "mean_absolute_difference_in_changes_between_members_as_percent_of_their_mean_size": null}, "r²SCAN against HSE06": {"on_each_member's_sign": {"agree": 2, "disagree": 0}, "on_each_pair's_order": {"agree": 0, "disagree": 0, "too_close_to_tell": 1}, "mean_difference": -0.235, "mean_absolute_difference_as_percent_of_the_mean_size": 29.9, "mean_absolute_difference_in_changes_between_members_as_percent_of_their_mean_size": null}}}, {"quantity": "the mean of the two charges' relaxation energies, in eV", "methods_and_checks": ["DFT, in supercells of 120 to 224 sites, with the screened hybrid HSE06, r²SCAN with 1/ε∞ of exact exchange (DD-r²SCAN), the middle-range hybrid HISS and plain r²SCAN. Each has its own band edges and its own curves, along the line between the two charges' minima. A small v is a vacancy. These missed their lab check: 20 in HSE06, mostly in GaN, were too large by 0.17 eV on average (53% of their mean), as an offset and not a factor, though changes within a host were good to 28%."], "members": [{"member": "Zn_Si–Fe_i", "note": "Its own record has further notes.", "HSE06": 0.09, "DD-r²SCAN": 0.08, "HISS": 0.1, "r²SCAN": 0.07}, {"member": "Au_Si–Fe_i", "note": "Its own record has further notes.", "HSE06": 0.1, "DD-r²SCAN": 0.09, "r²SCAN": 0.08}], "agreement": {"margin": 0.03, "all methods": {"on_each_member's_sign": {"agree": 2, "disagree": 0}, "on_each_pair's_order": {"agree": 0, "disagree": 0, "too_close_to_tell": 1}}, "DD-r²SCAN against HSE06": {"on_each_member's_sign": {"agree": 2, "disagree": 0}, "on_each_pair's_order": {"agree": 0, "disagree": 0, "too_close_to_tell": 1}, "mean_difference": -0.01, "mean_absolute_difference_as_percent_of_the_mean_size": 10.5, "mean_absolute_difference_in_changes_between_members_as_percent_of_their_mean_size": null}, "r²SCAN against HSE06": {"on_each_member's_sign": {"agree": 2, "disagree": 0}, "on_each_pair's_order": {"agree": 0, "disagree": 0, "too_close_to_tell": 1}, "mean_difference": -0.02, "mean_absolute_difference_as_percent_of_the_mean_size": 21.1, "mean_absolute_difference_in_changes_between_members_as_percent_of_their_mean_size": null}}}, {"quantity": "the classical barrier to capturing an electron, in eV, where the level is in the gap and the curves give one under 2.5", "methods_and_checks": ["DFT, in supercells of 120 to 224 sites, with the screened hybrid HSE06, r²SCAN with 1/ε∞ of exact exchange (DD-r²SCAN), the middle-range hybrid HISS and plain r²SCAN. Each has its own band edges and its own curves, along the line between the two charges' minima. A small v is a vacancy. These missed their lab check: half of 16 in HSE06 were 0.12 to 2.3 eV where the measured activation energy is under 0.09, so a high one doesn't show that the real capture is slow."], "members": [{"member": "Zn_Si–Fe_i", "note": "Its own record has further notes. HSE06's, DD-r²SCAN's, HISS's and r²SCAN's rest on an extended curve."}, {"member": "Au_Si–Fe_i", "note": "Its own record has further notes.", "r²SCAN": 0.02}]}]}